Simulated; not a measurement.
{"material": "amorphous SiO₂/largely crystalline HfO₂ with an oxide layer of Na", "family": "dipole layers between amorphous silica and largely crystalline hafnia", "design": {"dopant": "Na", "codopant": null, "share": 50}, "added_cations_1e14_per_cm2": {"Na": 7.26}, "method": "Learned potentials made this structure. NEP89 quenched the two films, and PET-MAD relaxed them, and then, with every mass set to 25 u, melted the middle of the stack at 5000 K, held it at 3200 K for 4.5 ps, cooled it to 1400 K in 9 ps and then to 100 K, and relaxed it. r²SCAN at 500 eV (PAW, Γ point, dipole correction) then relaxed it for up to 12 steps, towards 0.12 eV/Å. Atoms tagged 0 stayed where the potentials put them, and those tagged 2 moved as one body. The undoped stacks' and crystalline oxides' values were calculated beforehand in the DFT code, with the same PAW files. A threshold shift is the vacuum step of a blank, which is the same stack with a layer of HfO₂, less this stack's.", "check_against_measurements": "This method missed its check: for six elements, differences between mean shifts were 0.32 V off, where 0.25 was allowed and predicting no change gives 0.44. That supports a large change's direction, and not its size. The other quantities are unchecked. No measured shift was compared for Na.", "limits": "There is no silicon channel, gate metal or fixed charge, and the layer was put at the interface by hand. The potentials have no explicit long-range electrostatics. PET-MAD's energies favour large dipoles more than r²SCAN's do, so it probably exaggerates differences between layers. The slab's free faces can set its gap. The melt's height is fixed by an assumed volume for each oxide, which the added thickness mostly repeats.", "note": "This is one small glass. Its step scatters from glass to glass by 0.6 to 1.2 V, depending on the layer, so only the mean of many is a prediction. A state's shares are as the DFT code divides it among the atoms, and another division would give other shares.", "zero_of_the_shifts": "The blank only adds HfO₂ to HfO₂, which should shift nothing, yet its vacuum step lies 0.26 ± 0.05 V from that of the stack with no layer, for an unknown cause. So the zero of these shifts is unsure by about that much, and those from the blank were mostly more negative than the measured ones.", "threshold_shift_of_all_cells_V": {"mean": -1.595, "standard_error": 0.097, "cells": 127, "mean_from_the_stack_with_no_layer": -1.33}, "r2SCAN": {"vacuum_step_hafnia_less_silica_eV": -0.359, "slab_gap_eV": 4.185, "highest_filled_state_shares": {"Si": 0.02, "O": 0.94, "Hf": 0.02, "Na": 0.02}, "lowest_empty_state_shares": {"Si": 0.11, "O": 0.6, "Hf": 0.1, "Na": 0.18}, "threshold_shift_V": -1.723, "largest_force_left_eV_per_angstrom": 0.107, "dopants": {"Na": {"effective_coordination_number": 4.43, "oxygen_bond_angstrom": 2.442, "share_of_its_oxygens_on_Si": 0.61, "share_of_its_oxygens_on_Hf": 0.67}}, "Si_O_Si_bridges": 42, "oxygens_on_one_Si": 12, "O_O_bonds": 0}, "structure_from_the_learned_potentials": {"cell_angstrom": [10.5, 10.5, 28.0], "elements": "Si Si Si O O Si O Si O O O O O Si O Si O Si O O O Si O O Si O O O O O Si Si Si O Si Si O Si O O O O Si O Si O O O O O Si Si O O O Si Si O O O Si O O Si O O O O O O O O Hf O O O Hf O O O O O O O O O O O Hf Hf O O O O Hf O Hf Hf Hf Hf Hf O O O O Hf O Hf O Hf Hf O O O O Hf O O Hf O Hf Hf Hf O O Hf Hf O Hf Hf O O O O Hf O O O O O O O O O Na O O Na O Na Na Na Na O Na Na", "tags": "100000100111101010100010000011111100110000011010001111111110111101101000122212212212222111111221112121211212122211211122211221112212212111221221111111111111", "positions_angstrom": [[7.463, 7.606, 14.167], [4.351, 6.326, 8.744], [2.448, 8.462, 7.895], [2.838, 4.144, 6.055], [7.627, 9.33, 5.197], [5.653, 1.527, 7.644], [5.251, 0.617, 8.917], [7.677, 0.293, 5.892], [6.146, 0.677, 6.325], [2.53, 5.662, 12.357], [8.159, 10.15, 14.494], [4.132, 6.236, 10.311], [3.437, 0.901, 10.706], [7.079, 5.138, 5.997], [9.333, 2.894, 11.749], [1.261, 4.443, 6.305], [1.539, 3.779, 10.575], [0.442, 7.311, 6.246], [4.369, 8.98, 10.526], [1.574, 8.473, 6.512], [0.241, 3.421, 5.504], [9.214, 2.897, 5.82], [9.1, 5.448, 12.257], [8.537, 1.519, 5.161], [8.112, 7.9, 5.827], [5.745, 7.101, 8.586], [7.882, 7.853, 7.448], [10.353, 6.924, 7.696], [9.746, 4.86, 9.81], [0.533, 0.768, 11.286], [0.386, 7.344, 9.2], [9.541, 1.396, 11.158], [9.052, 6.01, 10.731], [1.433, 6.2, 9.718], [7.291, 6.694, 8.437], [4.309, 4.074, 6.734], [4.997, 1.314, 13.003], [9.335, 0.197, 13.657], [3.362, 9.729, 8.243], [4.557, 2.524, 7.046], [8.149, 4.062, 5.436], [8.451, 0.153, 7.309], [8.473, 1.536, 8.178], [9.821, 7.425, 10.416], [4.064, 10.286, 9.644], [7.405, 5.312, 7.589], [1.316, 8.625, 9.068], [3.285, 7.091, 7.809], [7.002, 2.208, 8.248], [9.685, 7.836, 5.393], [3.617, 1.454, 12.264], [9.613, 4.0, 12.893], [7.642, 6.351, 9.999], [1.752, 8.8, 11.771], [7.706, 1.89, 15.97], [9.088, 2.503, 15.434], [1.28, 10.219, 12.302], [9.044, 1.273, 9.656], [8.876, 3.786, 14.349], [4.376, 4.826, 8.168], [2.014, 4.165, 12.105], [7.766, 8.052, 12.681], [0.716, 4.02, 13.108], [0.833, 4.703, 9.474], [0.984, 4.418, 7.924], [3.168, 3.065, 12.425], [2.414, 0.606, 13.074], [9.368, 2.627, 7.418], [9.96, 1.5, 14.45], [7.318, 6.586, 5.263], [1.026, 5.926, 5.667], [5.529, 4.662, 5.808], [0.851, 10.06, 18.626], [3.689, 6.302, 21.017], [6.176, 1.056, 22.776], [3.689, 9.801, 21.018], [6.671, 7.03, 18.748], [6.218, 6.302, 20.819], [0.971, 6.298, 20.84], [4.577, 4.33, 19.205], [6.175, 4.553, 22.773], [3.377, 1.048, 22.836], [4.705, 1.035, 19.182], [8.616, 8.05, 22.839], [0.931, 4.548, 22.796], [6.176, 8.058, 22.769], [8.945, 2.795, 21.024], [5.499, 0.413, 16.75], [4.688, 7.405, 14.84], [2.289, 8.036, 16.631], [4.92, 7.952, 19.283], [6.695, 8.818, 17.794], [4.285, 8.409, 16.568], [6.218, 9.809, 20.815], [2.228, 6.299, 22.419], [0.786, 9.394, 16.641], [9.525, 8.024, 17.004], [3.235, 7.464, 11.592], [10.063, 1.047, 21.319], [0.371, 2.849, 18.485], [7.469, 9.8, 22.404], [6.393, 8.652, 14.986], [0.972, 9.8, 20.838], [2.714, 9.428, 18.288], [6.511, 6.273, 14.337], [2.227, 2.797, 22.419], [0.17, 9.797, 13.456], [10.06, 4.546, 21.322], [4.152, 3.155, 16.892], [7.469, 6.3, 22.406], [2.228, 9.799, 22.42], [8.945, 9.798, 21.022], [0.605, 6.69, 16.806], [2.829, 6.558, 18.023], [6.22, 2.798, 20.816], [3.569, 2.613, 18.67], [5.987, 5.855, 17.394], [8.515, 6.735, 18.075], [7.468, 2.796, 22.405], [3.376, 8.049, 22.836], [4.807, 4.551, 21.3], [1.001, 6.04, 18.707], [4.139, 5.152, 17.316], [0.973, 2.793, 20.837], [3.691, 2.8, 21.02], [7.246, 10.168, 16.276], [4.758, 9.649, 18.175], [4.649, 7.639, 12.852], [4.806, 8.053, 21.298], [4.808, 1.051, 21.299], [0.15, 8.097, 19.027], [0.932, 8.05, 22.796], [8.615, 4.546, 22.837], [8.951, 9.925, 17.314], [10.061, 8.049, 21.321], [8.783, 7.469, 15.19], [1.884, 1.472, 18.172], [10.111, 4.595, 19.192], [0.932, 1.051, 22.796], [8.618, 1.046, 22.838], [10.062, 1.114, 19.204], [8.946, 6.299, 21.027], [3.375, 4.551, 22.834], [2.598, 7.875, 14.708], [7.262, 1.837, 18.994], [8.657, 0.519, 12.2], [1.993, 4.14, 18.363], [7.798, 5.35, 16.021], [10.034, 2.951, 16.668], [1.514, 0.726, 15.324], [4.8, 4.821, 13.23], [6.462, 10.112, 12.816], [0.436, 7.44, 13.767], [4.059, 5.593, 15.38], [5.325, 2.065, 15.252], [6.219, 7.706, 11.127]]}, "structure_after_r2SCAN": {"cell_angstrom": [10.5, 10.5, 28.0], "elements": "Si Si Si O O Si O Si O O O O O Si O Si O Si O O O Si O O Si O O O O O Si Si Si O Si Si O Si O O O O Si O Si O O O O O Si Si O O O Si Si O O O Si O O Si O O O O O O O O Hf O O O Hf O O O O O O O O O O O Hf Hf O O O O Hf O Hf Hf Hf Hf Hf O O O O Hf O Hf O Hf Hf O O O O Hf O O Hf O Hf Hf Hf O O Hf Hf O Hf Hf O O O O Hf O O O O O O O O O Na O O Na O Na Na Na Na O Na Na", "tags": "100000100111101010100010000011111100110000011010001111111110111101101000122212212212222111111221112121211212122211211122211221112212212111221221111111111111", "positions_angstrom": [[7.115, 7.368, 14.13], [4.351, 6.326, 8.744], [2.448, 8.462, 7.895], [2.838, 4.144, 6.055], [7.627, 9.33, 5.197], [5.653, 1.527, 7.644], [5.215, 0.635, 8.926], [7.677, 0.293, 5.892], [6.146, 0.677, 6.325], [2.388, 5.528, 12.297], [7.969, 9.874, 14.483], [4.108, 6.211, 10.304], [3.344, 0.86, 10.696], [7.079, 5.138, 5.997], [9.127, 2.801, 11.716], [1.261, 4.443, 6.305], [1.445, 3.678, 10.546], [0.442, 7.311, 6.246], [4.278, 8.936, 10.519], [1.574, 8.473, 6.512], [0.241, 3.421, 5.504], [9.214, 2.897, 5.82], [9.044, 5.372, 12.243], [8.537, 1.519, 5.161], [8.112, 7.9, 5.827], [5.745, 7.101, 8.586], [7.882, 7.853, 7.448], [10.353, 6.924, 7.696], [9.704, 4.854, 9.786], [0.388, 0.702, 11.347], [0.369, 7.322, 9.211], [9.388, 1.293, 11.187], [9.007, 5.985, 10.737], [1.402, 6.165, 9.743], [7.291, 6.694, 8.437], [4.309, 4.074, 6.734], [4.852, 1.17, 13.022], [9.109, 0.006, 13.651], [3.362, 9.729, 8.243], [4.557, 2.524, 7.046], [8.149, 4.062, 5.436], [8.451, 0.153, 7.309], [8.473, 1.536, 8.178], [9.796, 7.393, 10.422], [4.035, 10.268, 9.659], [7.405, 5.312, 7.589], [1.318, 8.59, 9.071], [3.285, 7.091, 7.809], [7.002, 2.208, 8.248], [9.685, 7.836, 5.393], [3.476, 1.33, 12.284], [9.457, 3.884, 12.868], [7.615, 6.33, 9.99], [1.59, 8.73, 11.724], [7.351, 1.691, 15.771], [8.749, 2.332, 15.339], [1.114, 10.112, 12.331], [9.001, 1.202, 9.647], [8.644, 3.645, 14.269], [4.376, 4.826, 8.168], [1.869, 4.028, 12.104], [7.527, 7.789, 12.66], [0.561, 3.851, 13.081], [0.789, 4.666, 9.476], [0.984, 4.418, 7.924], [3.016, 2.932, 12.447], [2.276, 0.47, 13.087], [9.368, 2.627, 7.418], [9.694, 1.334, 14.422], [7.318, 6.586, 5.263], [1.026, 5.926, 5.667], [5.529, 4.662, 5.808], [0.372, 9.794, 18.554], [3.167, 6.018, 20.952], [5.654, 0.772, 22.711], [3.167, 9.518, 20.954], [6.188, 6.731, 18.69], [5.696, 6.019, 20.754], [0.449, 6.014, 20.775], [4.088, 4.052, 19.129], [5.653, 4.27, 22.708], [2.855, 0.764, 22.772], [4.175, 0.758, 19.124], [8.094, 7.766, 22.774], [0.409, 4.265, 22.731], [5.654, 7.775, 22.704], [8.423, 2.511, 20.96], [5.226, 0.214, 16.796], [4.297, 7.193, 14.804], [1.853, 7.776, 16.574], [4.444, 7.682, 19.208], [6.259, 8.498, 17.7], [3.861, 8.24, 16.476], [5.696, 9.525, 20.75], [1.706, 6.016, 22.355], [0.326, 9.1, 16.574], [9.078, 7.716, 17.026], [3.032, 7.357, 11.544], [9.541, 0.763, 21.255], [-0.126, 2.577, 18.456], [6.947, 9.516, 22.339], [6.044, 8.453, 14.895], [0.45, 9.516, 20.774], [2.26, 9.184, 18.2], [6.138, 6.052, 14.277], [1.705, 2.514, 22.354], [-0.013, 9.66, 13.449], [9.538, 4.263, 21.257], [3.643, 2.842, 16.823], [6.947, 6.016, 22.342], [1.706, 9.516, 22.355], [8.423, 9.514, 20.958], [0.158, 6.419, 16.78], [2.398, 6.268, 17.92], [5.698, 2.514, 20.752], [3.056, 2.341, 18.614], [5.527, 5.549, 17.333], [8.032, 6.411, 18.043], [6.946, 2.513, 22.341], [2.854, 7.766, 22.771], [4.285, 4.268, 21.235], [0.57, 5.746, 18.663], [3.681, 4.842, 17.22], [0.451, 2.51, 20.772], [3.169, 2.517, 20.956], [6.898, 9.897, 16.219], [4.338, 9.382, 18.12], [4.373, 7.574, 12.839], [4.284, 7.769, 21.233], [4.286, 0.768, 21.235], [-0.32, 7.808, 18.977], [0.41, 7.767, 22.732], [8.093, 4.263, 22.772], [8.53, 9.637, 17.342], [9.539, 7.766, 21.257], [8.381, 7.19, 15.189], [1.379, 1.195, 18.085], [9.639, 4.334, 19.139], [0.41, 0.767, 22.732], [8.096, 0.762, 22.773], [9.573, 0.84, 19.148], [8.424, 6.015, 20.962], [2.853, 4.267, 22.77], [2.201, 7.616, 14.65], [6.679, 1.544, 18.91], [8.479, 0.371, 12.174], [1.512, 3.858, 18.33], [7.385, 5.113, 16.0], [9.611, 2.777, 16.624], [1.224, 0.548, 15.413], [4.649, 4.6, 13.232], [6.236, 9.901, 12.794], [0.022, 7.303, 13.739], [3.693, 5.357, 15.299], [5.01, 1.842, 15.276], [6.0, 7.478, 11.126]]}, "run_times": ["melt and quench of 2 cells with the learned potential PET-MAD, 64 runs (156 atoms): 2,113 to 5,849 s each on 4 vCPUs (AMD EPYC, Intel Xeon).", "r²SCAN relaxation, 127 runs (156 atoms): 108 to 734 s each on 16 vCPUs (AMD EPYC, Intel Xeon).", "HSE06 single point, 4 runs (156 atoms): 373 to 751 s each on 16 vCPUs (AMD EPYC, Intel Xeon)."]}